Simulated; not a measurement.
{"formula": "LaZrF7", "space_group": "P2_1", "property": "Bader charges", "method": {"name": "r²SCAN, with Bader's analysis of the density", "program": "our DFT code", "known_error": "In our tests on over 100 crystals, our DFT code's and VASP's mean charges of an element differed by 0.01 e in the median, and by about 0.3 e at most, in perchlorates, where our DFT code's match a calculation with all the electrons."}, "notes": ["A Bader charge is not an oxidation state: in a salt it's usually smaller, and in an alloy it also counts how the atoms share the space.", "Our own script averages the atoms' charges, and gives any maximum of the density on a bond between two like atoms of a non-metal or metalloid to those atoms.", "The remaining notes are on the crystal's structure and ground state.", "The gap of a halide in r²SCAN is typically 25 to 35% too narrow, by our tests."], "values": {"mean_charges_e": {"La": 2.44, "Zr": 2.91, "F": -0.76}, "mean_basin_volumes_Å3": {"La": 17.9, "Zr": 9.9, "F": 16.6}}, "structure": {"cell": {"a": 6.36, "b": 5.91, "c": 8.548, "beta": 102.51}, "sites": [["La", "2a", 0.1581, 0, 0.1877], ["Zr", "2a", 0.3103, 0.0101, 0.7234], ["F", "2a", 0.0711, 0.7832, 0.7127], ["F", "2a", 0.0617, 0.6778, 0.0288], ["F", "2a", 0.1028, 0.2722, 0.7074], ["F", "2a", 0.2636, 1.0009, 0.4834], ["F", "2a", 0.3536, 0.019, 0.9637], ["F", "2a", 0.4579, 0.7449, 0.2696], ["F", "2a", 0.4552, 0.2734, 0.2564]], "relaxed_in": "r²SCAN", "starting_structure": "a calculated one from the Materials Project"}, "ground_state": {"method": "r²SCAN", "program": "our DFT code", "energy_above_hull_meV_per_atom": 33, "magnetic_order": "none"}, "notes_on_the_results": {"notes": ["The basins leave out 8% of the cell, where the density is under 0.001 electrons per bohr³."]}, "run_times": {"this_property": ["Our DFT code, r²SCAN single point with Bader charges (18 atoms, 120 k-points): 13 s on 16 vCPUs (AMD EPYC)."]}}